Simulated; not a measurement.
{"formula": "Sr2Pd3CuGa4", "space_group": "P-4m2", "property": "electric field gradients and quadrupole couplings", "method": {"name": "r²SCAN", "program": "our DFT code", "known_error": "In our tests on 74 crystals, 83 quadrupole couplings of various elements lay typically 10% from the measured ones, and within 25% four times in five, though small ones can be far off."}, "notes": ["The gradients are for atoms at rest. Vzz is the tensor's principal value of largest size. A coupling is the size of eQVzz/h, for the isotope's tabulated quadrupole moment Q (Stone, IAEA, INDC(NDS)-0833, 2021). A site's number counts its element's sites in the structure's order."], "caution": "Some of these results are doubtful; see the notes after them.", "values": {"sites": {"Sr": {"Vzz_1e21_V_per_m2": 1.49, "asymmetry": 0.14, "isotope": "87Sr", "quadrupole_coupling_size_MHz": 11.0, "highest_NQR_line_MHz": 1.83}, "Pd1": {"Vzz_1e21_V_per_m2": 8.55, "asymmetry": 0.0, "isotope": "105Pd", "quadrupole_coupling_size_MHz": 136, "highest_NQR_line_MHz": 40.9}, "Pd2": {"Vzz_1e21_V_per_m2": -2.33, "asymmetry": 0.07, "isotope": "105Pd", "quadrupole_coupling_size_MHz": 37.2, "highest_NQR_line_MHz": 11.2}, "Cu": {"Vzz_1e21_V_per_m2": 3.47, "asymmetry": 0.0, "Vzz_axis": "along c", "isotope": "63Cu", "quadrupole_coupling_size_MHz": 18.5, "highest_NQR_line_MHz": 9.23}, "Ga1": {"Vzz_1e21_V_per_m2": -0.96, "asymmetry": 0.0, "isotope": "69Ga", "quadrupole_coupling_size_MHz": 3.98, "highest_NQR_line_MHz": 1.99}, "Ga2": {"Vzz_1e21_V_per_m2": -1.34, "asymmetry": 0.0, "isotope": "69Ga", "quadrupole_coupling_size_MHz": 5.56, "highest_NQR_line_MHz": 2.78}, "Ga3": {"Vzz_1e21_V_per_m2": 1.27, "asymmetry": 0.62, "isotope": "69Ga", "quadrupole_coupling_size_MHz": 5.25, "highest_NQR_line_MHz": 2.79}}}, "structure": {"cell": {"a": 4.428, "c": 10.064}, "sites": [["Sr", "2g", 0, 0.5, 0.2448], ["Pd", "1a", 0, 0, 0], ["Pd", "2g", 0, 0.5, 0.6294], ["Cu", "1b", 0.5, 0.5, 0], ["Ga", "1c", 0.5, 0.5, 0.5], ["Ga", "1d", 0, 0, 0.5], ["Ga", "2g", 0, 0.5, 0.8838]], "relaxed_in": "r²SCAN", "starting_structure": "a calculated one from the Alexandria database"}, "ground_state": {"method": "r²SCAN", "program": "our DFT code", "energy_above_hull_meV_per_atom": 32, "magnetic_order": "none"}, "notes_on_the_results": {"notes": ["By Löwdin's projections, Cu's d orbitals hold 9.72 electrons, and dxy + dx²−y² − (dxz + dyz)/2 − dz² is −0.02, with z along the axis of Vzz. These counts move charge from anions to cations, so they compare only between sites with like neighbours, and to about 0.03 electron. A positive imbalance makes Vzz more positive, but uneven p orbitals, which aren't counted, often outweigh it.", "The gradient at Pd1 and Pd2 is what is left of large parts that cancel. In our repeats of gradients over 0.3 × 10²¹ V/m² that passed our other checks, our DFT code's and VASP's sizes differed by over a quarter at 3 of 36 sites of Pd and 12 of 55 of Pt.", "At Sr, Pd1, Pd2, Ga1, Ga2 and Ga3, a coarser mesh of k-points may change the gradient by up to a quarter, or by 0.04 × 10²¹ V/m² where it is small."]}, "run_times": {"this_property": ["Our DFT code, r²SCAN single point with electric field gradients, 2 runs (10 atoms): 21 s (968 k-points) and 41 s (2,028 k-points) on 16 vCPUs (AMD EPYC).", "Our DFT code, r²SCAN single point (10 atoms, 432 k-points): 38 s on 4 vCPUs (AMD EPYC).", "Together these used 19 vCPU-minutes."]}}